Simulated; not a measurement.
{"property": "core-level binding energies and their shifts (XPS)", "surface": "AlN(10-10), with one OH on each top Al and one H on each top N", "species": "SiH2Cl2 (dichlorosilane), adsorbed whole. Its Si is bonded to 1 O of the surface. It accepts 2 hydrogen bonds.", "structure_from": "r²SCAN+rVV10 in our DFT code relaxed it, after a search with a learned potential. It's the lowest structure found in which the adsorbate stays whole, and its reactions, which may lead lower, weren't searched for. In that functional it lies at -0.62 eV from the clean slab and the free adsorbate.", "series": ["Core levels after adsorption of the chlorosilanes on AlN(10-10), with one OH on each top Al and one H on each top N, changing the number of Cl", "Core levels after adsorption of SiH2Cl2 on AlN(10-10), changing how the surface is ended"], "slab": "The slab was cut from the bulk crystal, with 4 bilayers and the same ending on its back. That and the lowest 2 bilayers are held. The best arrangements from annealing with the learned potential PET-MAD-S were at most 0.01 eV lower in DFT. Here its cell has 48 Al, 48 N, 12 O, 26 H, Si and 2 Cl in all, on 0.93 nm², which makes 1.08 of the added species per nm². The clean face is metastable, as a rearranged form of a slab of 132 atoms lies about 1.3 eV lower in r²SCAN+rVV10.", "definition": "A binding energy is the energy that takes one electron out of that atom's core shell, with the other electrons relaxed and the nuclei held, as in the main line of an X-ray photoelectron spectrum (XPS). It counts from the clean face's vacuum level, with the substrate's own lines held where they are on the clean face, as spectra are aligned in practice. A measured spectrum counts from the sample's Fermi level, and so lies several eV lower, so it's the distances between the lines here, the substrate's included, that compare with one. A shift is this line less the other, so that a positive one is a higher binding energy. Its initial-state part is the change in the depth of the shell's Kohn–Sham level without a hole, and its final-state part is the rest, which is negative where the hole is better screened. Satellites, multiplets and vibrations are left out.", "method": "Plane-wave PAW DFT in VASP 6.6.1, in r²SCAN, HSE06 and PBEsol, all on that one structure, with a cutoff of 450 eV, real-space projectors, Gaussian smearing of 0.05 eV, the Γ point, and the Coulomb kernel cut off across the vacuum. The PAW files are Al_GW, N_GW, O, H, Si_GW and Cl_GW. Each energy is the difference of two self-consistent total energies, with and without the hole (ΔSCF). The hole is spherical and has no spin, and the rest of the core is frozen. The runs have no spin. The electron leaves the slab. Our own classical correction turns the thin slab, with a hole in every cell, into a thick solid with one hole. It treats the hole as a charge in a layered dielectric (after Komsa and Pasquarello, Phys. Rev. Lett. 110, 095505, 2013), whose permittivity is the slab's own answer to a field in r²SCAN. With a hole the bands' fillings are held, with few or no empty bands, so VASP's warnings of too few bands and of their order are expected. The energy is minimised until a step gains under 3 meV, or for at most 16 steps (twice, if those still gain over 30), in PBEsol from the ground state's orbitals, and then in each other functional from the last one's. That aims at the state which grows out of the ground state, though where the hole pulls an empty level down, electrons can drift into it. Charges are Bader's, from critic2, and count the hole's own. They're only a rough guide to a shift, since a hole makes its atom's basin swell, and the border between two atoms of one element moves easily. So a species' gain of Bader electrons overstates what the hole draws from the slab, most of all where its atom is bonded to the surface. A bond here is a distance within about 0.4 Å of the sum of two covalent radii.", "scale": "The calculation gives only differences, so each functional is made to match one measured line of each element, which no shift depends on: Si 2p3/2 at 107.1 eV in SiH4 gas (our estimate from the 107.3 eV that Ozaki et al., 2016 give for Si 2p, which we take for the doublet's centre); Cl 2p3/2 at 207.39 eV in HCl gas (as given by Beach, 1985); O 1s at 539.9 eV in H2O gas (as given by Ozaki et al., 2016); Al 2p3/2 at 72.7 eV from the Fermi level in aluminium (as given by Preobrajenski et al., 2021), with HSE06 made to match r²SCAN on AlCl3 gas instead; N 1s at 405.52 eV in NH3 gas (as given by Jana and Herbert, 2023). ", "known_errors": "Our lab check was on OH, water and small molecules on oxides, half of them on TiO₂. r²SCAN missed 14 measured shifts between two lines of one element in one sample by 0.30 eV on average, or 11% of their mean size (HSE06 by 0.31 eV and PBEsol by 0.29 eV), and by 1.1 at most, and had the right sign in 14 of the 14 of 0.2 eV or more. It missed 4 distances between lines of unlike elements by 0.34 eV on average, or 0.16% (HSE06 by 0.26 eV and PBEsol by 0.53 eV), and by 0.5 at most. That met our own marks. It had no case like this one, with such a species on this sort of substrate, so these values' errors may be larger. The scale of Al is set in a metallic crystal, and carries over to other materials less well. On such scales r²SCAN's binding energies of gases were off from measurements by -0.1 to +0.1 eV for Sn, -1.2 to -0.3 eV for Ti, -1.1 to -0.3 eV for Cr, +0.3 to +0.4 eV for Fe and +0.2 to +0.9 eV for Co (at most 0.3%), and no other element was tested. A distance between such a line and another element's has that error too, and shifts between like compounds should be surer. On the molecules by which we chose the PAW files, r²SCAN's shifts differed on average from those of all-electron PySCF, whose whole core relaxes, by 0.18 eV for Si (7%; 6 molecules; 0.11 eV in the final-state part alone), 0.09 eV for Cl (3%; 7 molecules; 0.03 eV in the final-state part alone), 0.03 eV for O (2%; 8 molecules; 0.05 eV in the final-state part alone), 0.15 eV for Al (6%; 6 molecules; 0.09 eV in the final-state part alone) and 0.04 eV for N (1%; 8 molecules; 0.02 eV in the final-state part alone). In tests on a few insulators and semiconductors, a line moved by 0.03 eV on average and 0.16 at most with the holes twice as far apart, at the same coverage (21 holes, in PBEsol); by 0.03 eV on average and 0.10 at most with a thicker slab (9 holes, in PBEsol); by 0.01 eV on average and 0.08 at most with a finer k-mesh (15 holes, in PBEsol); by 0.03 eV on average and 0.13 at most with a cutoff of 600 eV and exact projectors (9 holes, in r²SCAN). Between our thin slabs of one compound, the distance of the substrate's own lines from each other varies by up to about 0.4 eV (0.7 in SrTiO₃). No shift of a surface species from a free molecule was checked against measurements, and such a one also has the error of the face's vacuum level. The lines are for this coverage, and include the field of the species in the other cells. In three PBEsol tests outside metals, a quarter of the coverage moved a line by 0.14 to 0.37 eV, or 14 to 27% of the species' change to the vacuum level. A line also depends on its structure: bonds 0.02 Å shorter moved one molecule's Hf 4f by 0.22 eV.", "substrate": {"about": "Its own lines are of a hole on one atom near the clean slab's middle, which is only 6 Å under its outermost atoms, moved by their initial-state shifts to the mean of that element's atoms there.", "binding_energy_eV": {"Al 2p3/2": {"r²SCAN": 78.35, "HSE06": 78.31, "PBEsol": 78.13}, "N 1s": {"r²SCAN": 401.78, "HSE06": 401.89, "PBEsol": 401.87}}, "electronic_permittivity_in_the_slab's_middle_in_r²SCAN": 4.1, "change_of_the_vacuum_level_from_the_clean_face's_in_r²SCAN_eV": 0.83}, "lines": [{"line": "Si 2p3/2", "atom": "Si1", "which_is": "Si in SiH2Cl2, bonded to 2 H and 2 Cl, and to O of the surface", "atoms_like_it_with_itself": 1, "bond_lengths_ang": {"H": [1.46, 1.47], "Cl": [2.26, 2.31], "surface O": [1.71]}, "height_over_the_clean_face's_outermost_heavy_atom_ang": 1.6, "binding_energy_eV": {"r²SCAN": 106.89, "HSE06": 106.96, "PBEsol": 106.7}, "shifts": [{"from": "free SiH2Cl2's Si bonded to 2 H and 2 Cl", "eV": {"r²SCAN": -1.96, "HSE06": -1.93, "PBEsol": -2.04}, "initial-state_part_in_r²SCAN_eV": -0.8, "final-state_part_in_r²SCAN_eV": -1.16}], "in_r²SCAN": {"bader_charge_without_and_with_the_hole_e": [2.79, 2.12], "species'_gain_of_bader_electrons_with_the_hole": 0.23, "correction_for_the_hole's_images_already_included_eV": 4.1}}, {"line": "Cl 2p3/2", "atom": "Cl2", "which_is": "Cl in SiH2Cl2, bonded to Si", "atoms_like_it_with_itself": 2, "bond_lengths_ang": {"Si": [2.26]}, "hydrogen_bonds": ["accepted from N, 2.48 Å from the H"], "height_over_the_clean_face's_outermost_heavy_atom_ang": 1.6, "binding_energy_eV": {"r²SCAN": 203.15, "HSE06": 203.12, "PBEsol": 203.16}, "shifts": [{"from": "free SiH2Cl2's Cl bonded to Si", "eV": {"r²SCAN": -3.3, "HSE06": -3.31, "PBEsol": -3.3}, "initial-state_part_in_r²SCAN_eV": -1.91, "final-state_part_in_r²SCAN_eV": -1.39}], "in_r²SCAN": {"bader_charge_without_and_with_the_hole_e": [-0.78, 0.01], "species'_gain_of_bader_electrons_with_the_hole": 0.11, "range_of_the_like_atoms'_initial-state_shifts_from_this_one_eV": [0.0, 0.07], "correction_for_the_hole's_images_already_included_eV": 4.1}}, {"line": "O 1s", "atom": "O3", "which_is": "surface O bonded to H and Al, and to Si of the species", "atoms_like_it_with_itself": 1, "bond_lengths_ang": {"H": [1.08], "Al": [1.81], "species Si": [1.71]}, "hydrogen_bonds": ["donated to O, 1.38 Å from the H"], "height_over_the_clean_face's_outermost_heavy_atom_ang": 0.0, "binding_energy_eV": {"r²SCAN": 537.71, "HSE06": 537.68, "PBEsol": 537.62}, "in_r²SCAN": {"bader_charge_without_and_with_the_hole_e": [-1.59, -0.94], "correction_for_the_hole's_images_already_included_eV": 3.86}}], "agreement_of_the_functionals": {"shifts_whose_sign_they_agree_on": 2, "shifts_whose_sign_they_disagree_on": 0, "their_mean_span": "0.06 eV, or 2% of the shifts' mean size"}, "clean_face's_top_atoms'_binding_energies_in_r²SCAN_eV": ["O bonded to H and Al, 0.0 Å deep: 536.44"], "structure": {"about": "In Å, with z along the outward normal. The atoms with lines are numbered, and the rest of the species and the slab's nearest atoms follow.", "cell_ang": [[10.556, 0.0, 0.0], [-4.685, 8.773, 0.0], [0.0, 0.0, 26.0]], "atoms": ["Si1 0.00 0.00 0.00", "Cl2 1.93 -1.18 0.04", "O3 0.46 0.61 -1.54", "H -0.78 -1.24 0.02", "H 0.40 0.81 1.15", "Cl -1.95 1.22 -0.18", "H 1.46 1.01 -1.45", "Al -0.17 0.86 -3.22", "H -2.69 -0.76 -0.87", "O 2.64 1.70 -1.63", "H 1.21 -1.64 -2.28", "O -2.90 -1.36 -1.61", "H -1.28 2.83 -2.33", "N 1.46 1.06 -4.14", "H -1.99 5.02 -0.90", "H -3.99 1.37 -2.33", "N -1.07 2.50 -3.29", "H -1.68 -3.03 -2.33", "N 1.28 -1.89 -3.28", "H 3.26 1.98 -0.96", "H 3.83 -0.16 -2.32", "N -1.27 -0.40 -4.06", "Al 2.57 2.32 -3.27", "Al 2.35 -0.61 -4.14", "H -4.46 3.44 -1.02", "O -2.44 4.55 -1.61"]}, "run_times": ["the ground state of a slab in VASP, in PBEsol and then r²SCAN and then HSE06, with its answer to a field (137 atoms): 761 s on 16 vCPUs (Intel Xeon).", "a core hole of a slab in VASP, in PBEsol and then r²SCAN and then HSE06, 3 runs (137 atoms): 501 to 518 s each on 16 vCPUs (AMD EPYC, Intel Xeon)."]}